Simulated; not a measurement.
{"subject": "A step of wet etching: the Ge–Ge bond of Ge(OH)F₂–GeH₃, attacked in water by HF₂⁻, with 3 further water molecules", "context": "The cluster is a free molecule that stands for one site of germanium, with no lattice to hold it. The etchant is met in buffered and dilute HF. Clusters and etchants are crossed systematically, so this needn't be a workable etch, and one step's rate isn't a film's etch rate.", "cluster_smiles": "[OH][Ge:1]([F])([F])[GeH3:2]", "etchant_smiles": "[F-:3].F", "numbered_atoms": "1 is the centre, 2 leaves it, and 3 or an atom like it attacks. Protons on N, O, S and halogens are free to move, so the names are of the starting forms.", "total_charge": -1, "method": {"search": "A learned potential (OrbMol-v2), with a correction for the solvent that we fitted to DFT, searched at random for the complexes, intermediates and saddles, with protons passing directly or by way of the other molecules. It kept only paths on which the named etchant breaks the named bond, though a water may bind the centre too, and which leave the cluster's other bonds whole. So an attack by another of the molecules, on another bond or on a capping group may be faster. Most of that search ran on a quicker network that we taught to copy the potential, which then refined the lowest. All structures are closed shells, so no path by way of radicals, or of the solid's own electrons and holes, was searched.", "structures_and_vibrations": "B3LYP-D4 in PySCF, in a C-PCM continuum of water with SMD's radii (but at least 2 Å for metals), then converged the lowest candidates, followed each saddle downhill to both its ends by relaxations in short steps, and gave the vibrations, by differences of its forces. Its basis is def2-SVP on H to F, and def2-TZVP on heavier atoms without the main groups' f functions, with diffuse functions on N, chalcogens and halogens. Every structure, vibration and energy here is from DFT or beyond. ", "energies": "Final energies are single points by PySCF, in the def2-TZVPD basis with density fitting, in SMD's continuum of water at 25 °C, with SMD18's radii for Br and I and at least 2 Å for each metal. Elements past Kr have def2's scalar-relativistic core potentials, and there is no other relativity, no spin–orbit coupling and no counterpoise correction. The second continuum is C-PCM, with 1.2 times the van der Waals radii (1.32 Å for H, and at least 2.4 Å for metals) and no surface tensions. The values in a vacuum are on the same structures. There most ions with two or more negative charges don't bind their last electrons, which only the basis holds in. CCSD(T) is a composite estimate of its basis limit in a vacuum, with ωB97M-V's solvation energy added: Hartree–Fock in quadruple zeta, MP2's correlation extrapolated from triple and quadruple zeta (both by PySCF), and Psi4's DLPNO-CCSD(T) less its local MP2 in triple zeta, with its normal cut-offs, but for a tight one on pairs and looser ones on triples. The bases are jun-cc-pV(n+d)Z for H, B to F and Al to Cl, cc-pwCVnZ for the d block, and aug-cc-pwCVnZ less its highest diffuse shell for the heavier p block, with core potentials from Cu on. The d block's outer cores and the heavier p block's d shells are correlated, and other cores are frozen. On 14 small reactions of ours, the local approximation was 0.014 eV (0.6% of their mean size) from canonical CCSD(T) on average, and at most 0.04 eV (3%), and bound every complex a little too weakly.", "charges_and_bond_orders": "Charges, Wiberg's bond orders (both in intrinsic atomic orbitals) and frontier levels are ωB97M-V's in SMD. Atoms are numbered by their lines in that point's own structure, and angles are in degrees.", "free_energies": "A free energy adds to each method's energy the zero-point and thermal terms of a rigid rotor and harmonic oscillator, with Grimme's free-rotor entropy for soft modes, at 1 mol/L. Each state is the lowest arrangement that was found for it, with no symmetry number or entropy of conformers, so values are for one bond. Changes of conformer and of hydrogen bonds, the moves of protons away from an intermediate's centre or within the reactants' and products' complexes, and a metal's uptake of water are all taken to be fast.", "barriers_and_rates": "The barrier is the largest rise in free energy along the path, from the separate reactants, their complex, or any intermediate that is reached before that rise's top. B3LYP-D4, with estimated thermal terms, judges which minima off the path are so reached. But where such a minimum seemed deep enough to raise the barrier, and its way in lay within about 30 kJ/mol of that top, ωB97M-V at 25 °C settles it for all methods. Every method's barrier is along the path that is lowest by ωB97M-V, which needn't be its own lowest. Rates are Eyring's, with no tunnelling or recrossing. The continuum is that of pure water at 25 °C at every temperature, which is a rough stand-in for a hot or concentrated bath, and its own entropy is counted in the energy. Bringing molecules together costs a gas's entropy here, so a barrier from the separate reactants probably grows too fast with temperature, by roughly 15 kJ/mol in 100 K, and these rates give no reliable activation energy."}, "known_errors": "These calculations missed their check against measurements, in every method. On 31 measured rates of molecules in water, ωB97M-V's barriers are 13 kJ/mol (17%) off on average, which is over a hundredfold in rate. It orders 49 of 53 clearly different pairs of molecules' rates rightly, but its differences are about as far off as the measured ones are large. Against 19 etch rates of Si, Ge and their compounds, each taken as one site's barrier, it's 27 kJ/mol (30%) off, and orders only 16 of 21 clear pairs rightly, so it doesn't predict selectivities. Its 22 activation energies are 30 kJ/mol (51%) too low on average. No molecule tested an oxidation, fluoride's attack on Si, or any bond of Si or Ge but Si–O, and nothing tested HfO₂, ZrO₂, a low-k film or any III–V compound but AlN. For bonds of Ge, ωB97M-V rightly makes SiGe slower than Si in TMAH, but with a barrier 40 kJ/mol (46%) too high. That of Ge in H₂O₂ is 57 (83%) too high, which wrongly makes it slower than Si there, though it really etches far faster. In our own tests, three new searches in place of the one, with an earlier and less thorough way of following them up, moved 102 barriers by 4 kJ/mol (6%) on average, 13 of them by over 10, and by at most 26. Converging and vibrating the structures again in a triple-zeta basis on every atom moved 21 smaller cases' barriers by 1.2 kJ/mol (1.4%) on average, and by at most 4. The forces leave out the grid's response. Adding it, on a finer grid, moved 34 structures' free energies by 0.3 kJ/mol on average (0.4% of a typical barrier), and by at most 3.", "separate_reactants": {"about": "The zero of every level is the cluster alone at 1 mol/L, and the etchant together with its waters at 1 mol/L, each in the continuum. The etchant's waters are arranged as in a further search, for forms with fewer hydrogen bonds, whose softer vibrations lower the free energy. ", "cluster": {"centre": "Ge2", "centre's_charge": 1.45, "centre's_neighbours": [{"atoms": "Ge2–Ge5", "group": "GeH₃, which leaves", "length_ang": 2.448, "bond_order": 0.9, "charge": 0.33}, {"atoms": "Ge2–O1", "group": "OH", "length_ang": 1.783, "bond_order": 0.8, "charge": -0.87, "hydrogen_bonds_accepted": 0, "angle_from_the_leaving_atom": 124}, {"atoms": "Ge2–F3", "group": "F", "length_ang": 1.78, "bond_order": 0.62, "charge": -0.59, "hydrogen_bonds_accepted": 0, "angle_from_the_leaving_atom": 114}, {"atoms": "Ge2–F4", "group": "F", "length_ang": 1.786, "bond_order": 0.61, "charge": -0.59, "hydrogen_bonds_accepted": 0, "angle_from_the_leaving_atom": 114}], "highest_filled_eV": -10.758, "lowest_empty_eV": 0.664}, "etchant_with_its_waters": {"molecules": "HF₂⁻ + 3 H₂O", "highest_filled_eV": -11.33, "imaginary_modes_counted_as_real_per_cm": ["52i"]}}, "mechanism": "associative: the centre takes a new group, and the bond breaks afterwards", "lowest_path_found": [{"point": "the reactants' complex", "molecules": "Ge₂H₄OF₂ + HF₂⁻ + 3 H₂O", "free_energy_at_25_C_kJ_per_mol": {"ωB97M-V": 32.5, "PBE0-D3(BJ)": 27.6, "r²SCAN-D4": 24.2, "LC-ωPBE-D3(BJ)": 36.0, "ωB97M-V in C-PCM": 32.8}, "energy_without_thermal_terms_by_ωB97M-V_kJ_per_mol": -43.7, "centre": "Ge2", "centre's_charge": 1.44, "centre's_neighbours": [{"atoms": "Ge2–Ge5", "group": "GeH₃, which leaves", "length_ang": 2.45, "bond_order": 0.9, "charge": 0.32}, {"atoms": "Ge2–O1", "group": "OH", "length_ang": 1.764, "bond_order": 0.84, "charge": -0.89, "hydrogen_bonds_accepted": 0, "angle_from_the_leaving_atom": 126}, {"atoms": "Ge2–F3", "group": "F", "length_ang": 1.782, "bond_order": 0.62, "charge": -0.59, "hydrogen_bonds_accepted": 0, "angle_from_the_leaving_atom": 113}, {"atoms": "Ge2–F4", "group": "F", "length_ang": 1.801, "bond_order": 0.58, "charge": -0.58, "hydrogen_bonds_accepted": 1, "angle_from_the_leaving_atom": 112}]}, {"point": "held point 1", "what": "No lower saddle was found for this part, in which Ge2–F7 forms. In its place this is the structure relaxed with Ge2–F7 held apart, from which DFT falls to the bonded side when it's let go.", "force_left_on_that_bond_eV_per_ang": 0.07, "free_energy_at_25_C_kJ_per_mol": {"ωB97M-V": 36.9, "PBE0-D3(BJ)": 33.9, "r²SCAN-D4": 27.9, "LC-ωPBE-D3(BJ)": 39.1, "ωB97M-V in C-PCM": 27.0}, "energy_without_thermal_terms_by_ωB97M-V_kJ_per_mol": -37.4, "centre": "Ge2", "centre's_charge": 1.44, "centre's_neighbours": [{"atoms": "Ge2–Ge5", "group": "GeH₃, which leaves", "length_ang": 2.445, "bond_order": 0.9, "charge": 0.32}, {"atoms": "Ge2–O1", "group": "OH", "length_ang": 1.773, "bond_order": 0.81, "charge": -0.86, "hydrogen_bonds_accepted": 1, "angle_from_the_leaving_atom": 124}, {"atoms": "Ge2–F3", "group": "F", "length_ang": 1.782, "bond_order": 0.62, "charge": -0.59, "hydrogen_bonds_accepted": 0, "angle_from_the_leaving_atom": 115}, {"atoms": "Ge2–F4", "group": "F", "length_ang": 1.79, "bond_order": 0.6, "charge": -0.59, "hydrogen_bonds_accepted": 0, "angle_from_the_leaving_atom": 112}, {"atoms": "Ge2–F7", "group": "F", "length_ang": 3.368, "bond_order": 0, "charge": -0.63, "hydrogen_bonds_accepted": 2, "angle_from_the_leaving_atom": 67}]}, {"point": "intermediate 1", "what": "an adduct", "molecules": "Ge₂H₄OF₃⁻ + HF + 3 H₂O", "free_energy_at_25_C_kJ_per_mol": {"ωB97M-V": 13.4, "PBE0-D3(BJ)": 14.5, "r²SCAN-D4": 2.0, "LC-ωPBE-D3(BJ)": 18.4, "ωB97M-V in C-PCM": 3.2}, "energy_without_thermal_terms_by_ωB97M-V_kJ_per_mol": -69.0, "centre": "Ge2", "centre's_charge": 1.44, "centre's_neighbours": [{"atoms": "Ge2–Ge5", "group": "GeH₃, which leaves", "length_ang": 2.438, "bond_order": 0.91, "charge": 0.26}, {"atoms": "Ge2–O1", "group": "OH", "length_ang": 1.819, "bond_order": 0.71, "charge": -0.84, "hydrogen_bonds_accepted": 1, "angle_from_the_leaving_atom": 129}, {"atoms": "Ge2–F3", "group": "F", "length_ang": 1.916, "bond_order": 0.43, "charge": -0.63, "hydrogen_bonds_accepted": 1, "angle_from_the_leaving_atom": 92}, {"atoms": "Ge2–F4", "group": "F", "length_ang": 1.919, "bond_order": 0.43, "charge": -0.64, "hydrogen_bonds_accepted": 1, "angle_from_the_leaving_atom": 95}, {"atoms": "Ge2–F6", "group": "F", "length_ang": 1.796, "bond_order": 0.59, "charge": -0.6, "hydrogen_bonds_accepted": 0, "angle_from_the_leaving_atom": 121}]}, {"point": "saddle 1", "what": "Between the two ends of its descents, Ge2–F6 forms, H16 moves from F6 to O8, H17 moves from O8 to O9 and H19 moves from O9 to O1.", "unstable_mode_per_cm": "133i", "that_mode_mostly_changes": ["F6–H16", "Ge2–F6", "O9–H17", "O8–H16"], "free_energy_at_25_C_kJ_per_mol": {"ωB97M-V": 54.0, "PBE0-D3(BJ)": 58.0, "r²SCAN-D4": 35.2, "LC-ωPBE-D3(BJ)": 63.0, "ωB97M-V in C-PCM": 38.1}, "energy_without_thermal_terms_by_ωB97M-V_kJ_per_mol": -29.4, "centre": "Ge2", "centre's_charge": 1.44, "centre's_neighbours": [{"atoms": "Ge2–Ge5", "group": "GeH₃, which leaves", "length_ang": 2.44, "bond_order": 0.89, "charge": 0.24}, {"atoms": "Ge2–O1", "group": "OH", "length_ang": 1.845, "bond_order": 0.67, "charge": -0.84, "hydrogen_bonds_accepted": 1, "angle_from_the_leaving_atom": 165}, {"atoms": "Ge2–F3", "group": "F", "length_ang": 1.851, "bond_order": 0.5, "charge": -0.65, "hydrogen_bonds_accepted": 0, "angle_from_the_leaving_atom": 100}, {"atoms": "Ge2–F4", "group": "F", "length_ang": 1.927, "bond_order": 0.41, "charge": -0.63, "hydrogen_bonds_accepted": 1, "angle_from_the_leaving_atom": 92}, {"atoms": "Ge2–F6", "group": "F", "length_ang": 2.231, "bond_order": 0.22, "charge": -0.61, "hydrogen_bonds_accepted": 1, "angle_from_the_leaving_atom": 81}, {"atoms": "Ge2–F7", "group": "F", "length_ang": 1.898, "bond_order": 0.46, "charge": -0.67, "hydrogen_bonds_accepted": 0, "angle_from_the_leaving_atom": 94}], "other_changing_bonds": [{"atoms": "F6–H16", "length_ang": 1.25, "bond_order": 0.31}, {"atoms": "O8–H16", "length_ang": 1.117, "bond_order": 0.51}, {"atoms": "O8–H17", "length_ang": 1.052, "bond_order": 0.61}, {"atoms": "O9–H17", "length_ang": 1.47, "bond_order": 0.23}]}, {"point": "intermediate 2", "what": "an adduct", "molecules": "Ge₂H₅OF₄⁻ + 3 H₂O", "free_energy_at_25_C_kJ_per_mol": {"ωB97M-V": 16.7, "PBE0-D3(BJ)": 26.1, "r²SCAN-D4": 6.1, "LC-ωPBE-D3(BJ)": 28.7, "ωB97M-V in C-PCM": 0.3}, "energy_without_thermal_terms_by_ωB97M-V_kJ_per_mol": -71.0, "centre": "Ge2", "centre's_charge": 1.48, "centre's_neighbours": [{"atoms": "Ge2–Ge5", "group": "GeH₃, which leaves", "length_ang": 2.452, "bond_order": 0.88, "charge": 0.21}, {"atoms": "Ge2–O1", "group": "OH₂", "length_ang": 2.166, "bond_order": 0.32, "charge": -0.72, "hydrogen_bonds_accepted": 0, "angle_from_the_leaving_atom": 92}, {"atoms": "Ge2–F3", "group": "F", "length_ang": 1.82, "bond_order": 0.55, "charge": -0.62, "hydrogen_bonds_accepted": 0, "angle_from_the_leaving_atom": 173}, {"atoms": "Ge2–F4", "group": "F", "length_ang": 1.898, "bond_order": 0.44, "charge": -0.62, "hydrogen_bonds_accepted": 1, "angle_from_the_leaving_atom": 96}, {"atoms": "Ge2–F6", "group": "F", "length_ang": 1.917, "bond_order": 0.43, "charge": -0.63, "hydrogen_bonds_accepted": 1, "angle_from_the_leaving_atom": 91}, {"atoms": "Ge2–F7", "group": "F", "length_ang": 1.851, "bond_order": 0.51, "charge": -0.65, "hydrogen_bonds_accepted": 0, "angle_from_the_leaving_atom": 97}]}, {"point": "saddle 2", "what": "Between the two ends of its descents, Ge2–Ge5 breaks and H11 moves from O1 to O10.", "unstable_mode_per_cm": "58i", "that_mode_mostly_changes": ["Ge2–Ge5"], "free_energy_at_25_C_kJ_per_mol": {"ωB97M-V": 144.0, "PBE0-D3(BJ)": 146.6, "r²SCAN-D4": 125.5, "LC-ωPBE-D3(BJ)": 168.2, "ωB97M-V in C-PCM": 133.7}, "energy_without_thermal_terms_by_ωB97M-V_kJ_per_mol": 60.2, "centre": "Ge2", "centre's_charge": 1.9, "centre's_neighbours": [{"atoms": "Ge2–Ge5", "group": "GeH₃, which leaves", "length_ang": 3.937, "bond_order": 0.05, "charge": -0.39}, {"atoms": "Ge2–O1", "group": "OH", "length_ang": 1.804, "bond_order": 0.7, "charge": -0.81, "hydrogen_bonds_accepted": 1, "angle_from_the_leaving_atom": 73}, {"atoms": "Ge2–F3", "group": "F", "length_ang": 1.827, "bond_order": 0.52, "charge": -0.59, "hydrogen_bonds_accepted": 1, "angle_from_the_leaving_atom": 90}, {"atoms": "Ge2–F4", "group": "F", "length_ang": 1.814, "bond_order": 0.55, "charge": -0.62, "hydrogen_bonds_accepted": 0, "angle_from_the_leaving_atom": 85}, {"atoms": "Ge2–F6", "group": "F", "length_ang": 1.769, "bond_order": 0.6, "charge": -0.59, "hydrogen_bonds_accepted": 0, "angle_from_the_leaving_atom": 175}, {"atoms": "Ge2–F7", "group": "F", "length_ang": 1.777, "bond_order": 0.6, "charge": -0.58, "hydrogen_bonds_accepted": 0, "angle_from_the_leaving_atom": 68}], "other_imaginary_modes_counted_as_real_per_cm": ["33i"]}, {"point": "intermediate 3", "what": "an intermediate with the bond broken and a new group on the centre", "molecules": "GeHOF₄⁻ + GeH₃⁻ + H₃O⁺ + 2 H₂O", "free_energy_at_25_C_kJ_per_mol": {"ωB97M-V": 125.3, "PBE0-D3(BJ)": 124.5, "r²SCAN-D4": 102.8, "LC-ωPBE-D3(BJ)": 142.3, "ωB97M-V in C-PCM": 109.0}, "energy_without_thermal_terms_by_ωB97M-V_kJ_per_mol": 48.0, "centre": "Ge2", "centre's_charge": 1.91, "centre's_neighbours": [{"atoms": "Ge2–Ge5", "group": "GeH₃, which leaves", "length_ang": 4.815, "bond_order": 0, "charge": -0.32}, {"atoms": "Ge2–O1", "group": "OH", "length_ang": 1.782, "bond_order": 0.74, "charge": -0.83, "hydrogen_bonds_accepted": 1, "angle_from_the_leaving_atom": 43}, {"atoms": "Ge2–F3", "group": "F", "length_ang": 1.844, "bond_order": 0.5, "charge": -0.6, "hydrogen_bonds_accepted": 1, "angle_from_the_leaving_atom": 51}, {"atoms": "Ge2–F4", "group": "F", "length_ang": 1.772, "bond_order": 0.61, "charge": -0.58, "hydrogen_bonds_accepted": 0, "angle_from_the_leaving_atom": 113}, {"atoms": "Ge2–F6", "group": "F", "length_ang": 1.81, "bond_order": 0.55, "charge": -0.62, "hydrogen_bonds_accepted": 0, "angle_from_the_leaving_atom": 134}, {"atoms": "Ge2–F7", "group": "F", "length_ang": 1.773, "bond_order": 0.6, "charge": -0.58, "hydrogen_bonds_accepted": 0, "angle_from_the_leaving_atom": 111}]}, {"point": "saddle 3", "what": "Between the two ends of its descents, H15 moves from O10 to O8 and H17 moves from O8 to Ge5.", "unstable_mode_per_cm": "229i", "that_mode_mostly_changes": ["O10–H15", "O8–H15"], "free_energy_at_25_C_kJ_per_mol": {"ωB97M-V": 131.4, "PBE0-D3(BJ)": 130.3, "r²SCAN-D4": 107.5, "LC-ωPBE-D3(BJ)": 148.9, "ωB97M-V in C-PCM": 120.0}, "energy_without_thermal_terms_by_ωB97M-V_kJ_per_mol": 58.3, "centre": "Ge2", "centre's_charge": 1.91, "centre's_neighbours": [{"atoms": "Ge2–Ge5", "group": "GeH₃, which leaves", "length_ang": 4.757, "bond_order": 0, "charge": -0.32}, {"atoms": "Ge2–O1", "group": "OH", "length_ang": 1.773, "bond_order": 0.78, "charge": -0.86, "hydrogen_bonds_accepted": 0, "angle_from_the_leaving_atom": 37}, {"atoms": "Ge2–F3", "group": "F", "length_ang": 1.771, "bond_order": 0.61, "charge": -0.58, "hydrogen_bonds_accepted": 0, "angle_from_the_leaving_atom": 155}, {"atoms": "Ge2–F4", "group": "F", "length_ang": 1.838, "bond_order": 0.5, "charge": -0.6, "hydrogen_bonds_accepted": 1, "angle_from_the_leaving_atom": 101}, {"atoms": "Ge2–F6", "group": "F", "length_ang": 1.816, "bond_order": 0.54, "charge": -0.62, "hydrogen_bonds_accepted": 0, "angle_from_the_leaving_atom": 82}, {"atoms": "Ge2–F7", "group": "F", "length_ang": 1.786, "bond_order": 0.58, "charge": -0.57, "hydrogen_bonds_accepted": 1, "angle_from_the_leaving_atom": 89}], "other_changing_bonds": [{"atoms": "Ge5–H17", "length_ang": 2.157, "bond_order": 0.25}, {"atoms": "O8–H15", "length_ang": 1.133, "bond_order": 0.5}, {"atoms": "O8–H17", "length_ang": 1.051, "bond_order": 0.62}, {"atoms": "O10–H15", "length_ang": 1.306, "bond_order": 0.34}]}, {"point": "the products' complex", "molecules": "GeHOF₄⁻ + GeH₄ + 3 H₂O", "free_energy_at_25_C_kJ_per_mol": {"ωB97M-V": 2.5, "PBE0-D3(BJ)": 17.4, "r²SCAN-D4": -5.3, "LC-ωPBE-D3(BJ)": 8.7, "ωB97M-V in C-PCM": -15.8}, "energy_without_thermal_terms_by_ωB97M-V_kJ_per_mol": -70.2, "centre": "Ge2", "centre's_charge": 1.9, "centre's_neighbours": [{"atoms": "Ge2–Ge5", "group": "GeH₄, which leaves", "length_ang": 4.306, "bond_order": 0, "charge": 0.38}, {"atoms": "Ge2–O1", "group": "OH", "length_ang": 1.774, "bond_order": 0.76, "charge": -0.86, "hydrogen_bonds_accepted": 1}, {"atoms": "Ge2–F3", "group": "F", "length_ang": 1.825, "bond_order": 0.53, "charge": -0.63, "hydrogen_bonds_accepted": 0}, {"atoms": "Ge2–F4", "group": "F", "length_ang": 1.78, "bond_order": 0.59, "charge": -0.59, "hydrogen_bonds_accepted": 0}, {"atoms": "Ge2–F6", "group": "F", "length_ang": 1.78, "bond_order": 0.6, "charge": -0.59, "hydrogen_bonds_accepted": 0}, {"atoms": "Ge2–F7", "group": "F", "length_ang": 1.82, "bond_order": 0.53, "charge": -0.63, "hydrogen_bonds_accepted": 0}]}], "barrier": {"at_25_C_kJ_per_mol": {"ωB97M-V": 144.0, "PBE0-D3(BJ)": 146.6, "r²SCAN-D4": 125.5, "LC-ωPBE-D3(BJ)": 168.2, "ωB97M-V in C-PCM": 133.7}, "range_over_the_methods_kJ_per_mol": 42.7, "that_range_as_percent_of_ωB97M-V's_barrier": 30, "by_ωB97M-V_it_runs": "from the separate reactants to saddle 2", "its_parts_by_ωB97M-V_kJ_per_mol": {"energy_in_a_vacuum": 5.3, "the_continuum": 54.9, "zero_point_energy": 15.0, "thermal_enthalpy": -9.5, "minus_T_times_entropy": 78.3}, "the_same_rise_by_the_structures'_B3LYP-D4_kJ_per_mol": 179.3}, "rates": [{"celsius": 25, "barrier_by_ωB97M-V_kJ_per_mol": 144.0, "log10_of_the_rate_per_second_with_1_mol_per_L_of_etchant": {"ωB97M-V": -12.4, "PBE0-D3(BJ)": -12.9, "r²SCAN-D4": -9.2, "LC-ωPBE-D3(BJ)": -16.7, "ωB97M-V in C-PCM": -10.6}, "log10_of_the_dilute_rate_constant_from_the_separate_reactants_by_ωB97M-V_L_per_mol_s": -12.4}, {"celsius": 80, "barrier_by_ωB97M-V_kJ_per_mol": 157.5, "log10_of_the_rate_per_second_with_1_mol_per_L_of_etchant": {"ωB97M-V": -10.4, "PBE0-D3(BJ)": -10.8, "r²SCAN-D4": -7.7, "LC-ωPBE-D3(BJ)": -14.0, "ωB97M-V in C-PCM": -8.9}}], "another_path": {"mechanism": "associative: the centre takes a new group, and the bond breaks afterwards", "points": ["the reactants' complex", "held point 1", "intermediate 1", {"point": "saddle 4", "what": "Between the two ends of its descents, Ge2–F6 forms and H16 moves from F6 to O8.", "unstable_mode_per_cm": "116i", "that_mode_mostly_changes": ["Ge2–F6", "F6–H16"], "free_energy_at_25_C_kJ_per_mol": {"ωB97M-V": 49.5, "PBE0-D3(BJ)": 53.6, "r²SCAN-D4": 31.9, "LC-ωPBE-D3(BJ)": 58.6, "ωB97M-V in C-PCM": 31.8}, "energy_without_thermal_terms_by_ωB97M-V_kJ_per_mol": -37.3, "centre": "Ge2", "centre's_charge": 1.44, "centre's_neighbours": [{"atoms": "Ge2–Ge5", "group": "GeH₃, which leaves", "length_ang": 2.436, "bond_order": 0.9, "charge": 0.25}, {"atoms": "Ge2–O1", "group": "OH", "length_ang": 1.84, "bond_order": 0.68, "charge": -0.83, "hydrogen_bonds_accepted": 1, "angle_from_the_leaving_atom": 161}, {"atoms": "Ge2–F3", "group": "F", "length_ang": 1.843, "bond_order": 0.51, "charge": -0.65, "hydrogen_bonds_accepted": 0, "angle_from_the_leaving_atom": 103}, {"atoms": "Ge2–F4", "group": "F", "length_ang": 1.94, "bond_order": 0.4, "charge": -0.64, "hydrogen_bonds_accepted": 1, "angle_from_the_leaving_atom": 91}, {"atoms": "Ge2–F6", "group": "F", "length_ang": 2.317, "bond_order": 0.19, "charge": -0.63, "hydrogen_bonds_accepted": 1, "angle_from_the_leaving_atom": 79}, {"atoms": "Ge2–F7", "group": "F", "length_ang": 1.894, "bond_order": 0.46, "charge": -0.67, "hydrogen_bonds_accepted": 0, "angle_from_the_leaving_atom": 95}], "other_changing_bonds": [{"atoms": "F6–H16", "length_ang": 1.253, "bond_order": 0.31}, {"atoms": "O8–H16", "length_ang": 1.116, "bond_order": 0.52}]}, {"point": "intermediate 4", "what": "an adduct", "molecules": "Ge₂H₄OF₄²⁻ + H₃O⁺ + 2 H₂O", "free_energy_at_25_C_kJ_per_mol": {"ωB97M-V": 48.9, "PBE0-D3(BJ)": 53.1, "r²SCAN-D4": 29.5, "LC-ωPBE-D3(BJ)": 58.4, "ωB97M-V in C-PCM": 33.3}, "energy_without_thermal_terms_by_ωB97M-V_kJ_per_mol": -40.7, "centre": "Ge2", "centre's_charge": 1.46, "centre's_neighbours": [{"atoms": "Ge2–Ge5", "group": "GeH₃, which leaves", "length_ang": 2.447, "bond_order": 0.88, "charge": 0.21}, {"atoms": "Ge2–O1", "group": "OH", "length_ang": 1.862, "bond_order": 0.64, "charge": -0.84, "hydrogen_bonds_accepted": 1, "angle_from_the_leaving_atom": 172}, {"atoms": "Ge2–F3", "group": "F", "length_ang": 1.875, "bond_order": 0.47, "charge": -0.67, "hydrogen_bonds_accepted": 0, "angle_from_the_leaving_atom": 96}, {"atoms": "Ge2–F4", "group": "F", "length_ang": 1.937, "bond_order": 0.4, "charge": -0.63, "hydrogen_bonds_accepted": 1, "angle_from_the_leaving_atom": 91}, {"atoms": "Ge2–F6", "group": "F", "length_ang": 2.043, "bond_order": 0.32, "charge": -0.62, "hydrogen_bonds_accepted": 1, "angle_from_the_leaving_atom": 86}, {"atoms": "Ge2–F7", "group": "F", "length_ang": 1.892, "bond_order": 0.46, "charge": -0.67, "hydrogen_bonds_accepted": 0, "angle_from_the_leaving_atom": 96}]}, {"point": "saddle 5", "what": "Between the two ends of its descents, Ge2–Ge5 breaks and H16 moves from O8 to Ge5.", "unstable_mode_per_cm": "102i", "that_mode_mostly_changes": ["Ge2–Ge5"], "free_energy_at_25_C_kJ_per_mol": {"ωB97M-V": 149.1, "PBE0-D3(BJ)": 149.3, "r²SCAN-D4": 123.9, "LC-ωPBE-D3(BJ)": 167.8, "ωB97M-V in C-PCM": 131.7}, "energy_without_thermal_terms_by_ωB97M-V_kJ_per_mol": 67.9, "centre": "Ge2", "centre's_charge": 1.85, "centre's_neighbours": [{"atoms": "Ge2–Ge5", "group": "GeH₃, which leaves", "length_ang": 3.415, "bond_order": 0.13, "charge": -0.33}, {"atoms": "Ge2–O1", "group": "OH", "length_ang": 1.807, "bond_order": 0.7, "charge": -0.83, "hydrogen_bonds_accepted": 1, "angle_from_the_leaving_atom": 80}, {"atoms": "Ge2–F3", "group": "F", "length_ang": 1.85, "bond_order": 0.49, "charge": -0.58, "hydrogen_bonds_accepted": 1, "angle_from_the_leaving_atom": 98}, {"atoms": "Ge2–F4", "group": "F", "length_ang": 1.79, "bond_order": 0.58, "charge": -0.59, "hydrogen_bonds_accepted": 0, "angle_from_the_leaving_atom": 77}, {"atoms": "Ge2–F6", "group": "F", "length_ang": 1.778, "bond_order": 0.59, "charge": -0.6, "hydrogen_bonds_accepted": 0, "angle_from_the_leaving_atom": 169}, {"atoms": "Ge2–F7", "group": "F", "length_ang": 1.814, "bond_order": 0.54, "charge": -0.61, "hydrogen_bonds_accepted": 0, "angle_from_the_leaving_atom": 74}], "other_changing_bonds": [{"atoms": "O8–H16", "length_ang": 1.036, "bond_order": 0.65}]}, "the products' complex"], "barrier_at_25_C_kJ_per_mol": {"ωB97M-V": 149.1, "PBE0-D3(BJ)": 149.3, "r²SCAN-D4": 123.9, "LC-ωPBE-D3(BJ)": 167.8, "ωB97M-V in C-PCM": 131.7}}, "net_reaction": {"about": "That bond's reaction with the neutral reagent, between separate molecules in the continuum with no explicit water, each at 1 mol/L but for water, which is pure. Against eight measured equilibria, ωB97M-V's net reactions are 28 kJ/mol (109%) too favourable for the four in which HF replaces a borate's OH, and 6 (47%) off on average for the rest. Against the NBS tables (Wagman et al., J. Phys. Chem. Ref. Data 11, Suppl. 2, 1982), ωB97M-V in SMD hydrates a lone HF 14 kJ/mol (43%) too weakly, and a water 4 kJ/mol (16%) too strongly, which by itself makes the side with HF too high.", "smiles": "F + [OH][Ge]([F])([F])[GeH3] >> [GeH4] + [OH][Ge]([F])([F])[F]", "free_energy_at_25_C_kJ_per_mol": {"ωB97M-V": 10.1, "PBE0-D3(BJ)": 18.7, "r²SCAN-D4": 3.8, "LC-ωPBE-D3(BJ)": 9.7, "CCSD(T)": 13.0, "ωB97M-V in C-PCM": 2.4}, "energy_without_thermal_terms_by_ωB97M-V_kJ_per_mol": 17.6}, "other_saddles_or_held_points": {"about": "These are the structures' own B3LYP-D4 energies, with no thermal terms, above the reactants' complex. None is on the paths above.", "list": [{"between": ["intermediate 4", "intermediate 3"], "is_a_saddle": true, "energy_kJ_per_mol": 146.1, "changing_bonds_ang": ["Ge–Ge 3.86"]}, {"between": ["the products' complex", "intermediate 2"], "is_a_saddle": true, "energy_kJ_per_mol": 152.5, "changing_bonds_ang": ["O–H 1.53", "Ge–Ge 3.67", "O–H 1.11", "O–H 1.02", "O–H 1.34"]}]}, "starts_in_the_search": 6958, "doubts": ["Some of these results are doubtful; see the notes after them."], "series": ["Ge–GeH₃, with OH or F on the centre, in which what changes is the number of F groups on the centre", "Ge(OH)F₂–GeH₃ with each etchant"], "structures_ang": {"the separate cluster": ["O 1.326 1.806 -0.366", "Ge -0.164 0.902 0.010", "F -1.287 1.692 -1.122", "F -0.738 1.671 1.516", "Ge -0.301 -1.542 0.032", "H 2.131 1.296 -0.172", "H 0.726 -1.995 1.072", "H -1.746 -1.860 0.423", "H 0.052 -1.972 -1.394"], "the reactants' complex": ["O 2.277 0.572 -0.657", "Ge 1.670 0.959 0.954", "F 3.157 1.596 1.701", "F 1.644 -0.629 1.803", "Ge -0.303 2.321 1.458", "F -1.692 0.612 -1.967", "F 0.490 0.108 -2.493", "O -2.379 -0.730 0.282", "O 0.645 -2.579 -1.936", "O -0.266 -2.452 0.714", "H 1.565 0.425 -1.340", "H -0.907 2.706 0.108", "H 0.242 3.521 2.238", "H -1.220 1.433 2.302", "H -0.679 0.389 -2.215", "H -2.419 -0.084 1.004", "H -1.031 -1.838 0.593", "H -2.148 -0.203 -0.516", "H 0.607 -1.634 -2.194", "H 0.408 -1.912 1.162", "H 0.339 -2.579 -1.000"], "held point 1": ["O 0.229 1.778 -0.577", "Ge -0.863 0.793 -1.569", "F 0.253 0.080 -2.761", "F -1.594 2.010 -2.659", "Ge -2.531 -0.738 -0.647", "F 2.630 -1.612 -0.902", "F 0.507 -1.914 -0.106", "O -0.206 1.546 2.036", "O 2.965 1.103 -0.778", "O 0.252 -1.099 2.380", "H 0.034 1.701 0.405", "H -2.351 -2.064 -1.387", "H -2.254 -0.828 0.853", "H -3.881 -0.078 -0.954", "H 1.601 -1.763 -0.525", "H -1.136 1.701 2.262", "H -0.052 0.580 2.215", "H 2.905 0.125 -0.833", "H 2.028 1.388 -0.725", "H 1.097 -1.275 2.819", "H 0.366 -1.432 1.452"], "intermediate 1": ["O 1.025 1.714 -0.137", "Ge 1.658 0.042 0.203", "F 1.762 -0.199 -1.695", "F 1.690 0.486 2.070", "Ge 0.438 -2.048 0.499", "F 3.453 0.073 0.231", "F -2.563 0.405 0.768", "O -0.607 -0.407 -2.965", "O -0.895 0.871 2.978", "O -1.481 1.392 -1.123", "H -1.449 0.686 2.195", "H 1.407 -3.183 0.128", "H -0.018 -2.177 1.958", "H -0.760 -2.040 -0.459", "H -2.103 0.816 -0.075", "H 0.292 -0.398 -2.561", "H -1.295 0.716 -1.828", "H -0.950 -1.294 -2.779", "H 0.949 2.203 0.699", "H -0.576 1.621 -0.783", "H 0.024 0.722 2.675"], "saddle 1": ["O 0.924 1.522 -0.162", "Ge 0.808 0.344 1.253", "F 2.642 0.198 1.460", "F 0.818 -1.039 -0.088", "Ge 0.049 -1.226 2.960", "F -1.396 0.552 0.973", "F 0.728 1.856 2.398", "O -2.369 0.509 -1.183", "O -0.318 1.133 -2.492", "O 0.828 -1.361 -2.727", "H 0.850 2.422 0.192", "H 1.258 -1.893 3.655", "H -0.817 -2.334 2.328", "H -0.785 -0.497 4.033", "H -2.650 -0.398 -1.395", "H -1.928 0.509 -0.157", "H -1.566 0.747 -1.818", "H 0.089 0.280 -2.779", "H 0.192 1.353 -1.660", "H 0.902 -1.291 -1.744", "H 1.741 -1.386 -3.049"], "intermediate 2": ["O 0.842 1.055 -0.421", "Ge 1.197 -0.985 0.216", "F 2.831 -0.641 -0.508", "F 0.656 -1.488 -1.532", "Ge -1.027 -1.162 1.234", "F 1.930 -0.282 1.842", "F 1.762 -2.703 0.614", "O -1.583 -0.748 -2.791", "O -1.676 1.484 -1.233", "O 1.548 2.357 1.877", "H -0.107 1.237 -0.679", "H -1.464 0.205 1.798", "H -2.081 -1.640 0.217", "H -0.967 -2.176 2.396", "H 2.380 2.853 1.834", "H 1.056 1.682 0.314", "H -0.777 -1.094 -2.342", "H 1.811 1.430 2.078", "H -2.286 1.340 -0.494", "H -1.772 0.681 -1.807", "H -2.273 -1.405 -2.612"], "saddle 2": ["O -0.936 -0.817 1.581", "Ge -1.810 0.745 1.811", "F -0.201 1.542 2.146", "F -3.377 -0.022 1.314", "Ge -0.878 0.509 -2.007", "F -2.334 0.958 3.488", "F -2.276 2.211 0.922", "O 1.849 1.422 0.329", "O 1.438 -2.315 -1.464", "O 1.516 -1.070 0.777", "H 0.553 -1.022 1.101", "H 0.472 1.404 -1.980", "H -0.130 -0.688 -2.806", "H -1.371 1.189 -3.380", "H 1.756 -0.087 0.566", "H 1.412 1.523 -0.544", "H -1.536 -1.495 1.227", "H 0.881 -1.736 -2.033", "H 2.302 -2.350 -1.906", "H 1.514 -1.581 -0.115", "H 1.156 1.682 0.972"], "intermediate 3": ["O -0.496 1.193 1.322", "Ge -0.851 2.304 -0.026", "F -1.400 0.939 -1.138", "F -2.447 3.045 -0.234", "Ge -1.044 -2.435 0.806", "F -0.315 3.724 0.960", "F 0.393 2.693 -1.229", "O 1.673 -1.393 -0.484", "O 2.192 0.530 1.156", "O 0.611 -0.260 -2.544", "H -0.883 0.302 1.177", "H -1.847 -1.165 1.361", "H -1.310 -3.346 2.081", "H -2.247 -2.990 -0.072", "H 1.304 -0.949 -1.332", "H 1.937 -0.641 0.163", "H 0.825 -1.847 -0.041", "H 0.244 -0.923 -3.149", "H 1.271 0.821 1.359", "H 2.559 0.218 1.998", "H -0.168 0.180 -2.135"], "saddle 3": ["O -0.579 0.483 1.564", "Ge -1.893 1.365 0.764", "F -2.832 2.604 1.611", "F -0.691 2.665 0.274", "Ge 0.825 -2.523 0.420", "F -3.156 0.120 1.160", "F -2.303 1.178 -0.965", "O 2.678 0.085 0.380", "O -0.268 -0.237 -2.336", "O 1.361 1.502 -1.105", "H -0.836 -0.432 1.774", "H 1.059 -4.093 0.530", "H -0.092 -2.599 -0.892", "H -0.403 -2.458 1.439", "H 2.066 0.771 -0.283", "H 2.680 0.455 1.282", "H 2.151 -0.823 0.438", "H 0.800 0.852 -1.621", "H -1.104 0.142 -2.006", "H -0.174 -1.078 -1.847", "H 0.709 2.021 -0.583"], "the products' complex": ["O 0.096 0.120 -1.626", "Ge 1.333 -1.106 -1.967", "F 2.693 -0.090 -1.296", "F 1.794 -2.398 -0.834", "Ge 0.456 -0.975 2.247", "F 2.171 -1.125 -3.537", "F 0.072 -2.218 -2.663", "O 0.647 2.232 -0.031", "O -2.435 -0.107 -0.644", "O -1.807 1.874 1.164", "H 0.428 0.887 -1.084", "H 1.063 -2.159 3.022", "H -0.465 -1.505 1.139", "H -0.362 -0.102 3.217", "H -0.205 2.159 0.469", "H 1.586 -0.132 1.636", "H -3.050 0.197 -1.328", "H -1.546 -0.107 -1.076", "H -2.113 1.150 0.563", "H -1.683 1.444 2.025", "H 1.327 1.960 0.604"], "saddle 4": ["O 1.438 1.453 -0.515", "Ge 1.132 0.540 1.052", "F 2.903 0.170 1.400", "F 1.028 -1.028 -0.086", "Ge -0.016 -0.632 2.853", "F -1.078 1.088 0.621", "F 1.247 2.196 1.964", "O -1.896 0.210 -1.420", "O 0.105 1.125 -2.806", "O -1.138 -2.254 -0.956", "H 1.479 2.399 -0.305", "H 1.006 -1.433 3.692", "H -1.050 -1.613 2.271", "H -0.730 0.373 3.777", "H -1.724 -0.781 -1.328", "H -1.546 0.636 -0.449", "H -1.192 0.534 -2.076", "H 0.559 0.457 -3.342", "H 0.664 1.235 -1.985", "H -0.276 -1.901 -0.619", "H -0.915 -2.775 -1.743"], "intermediate 4": ["O 1.419 1.419 -0.525", "Ge 0.975 0.561 1.066", "F 2.781 0.206 1.424", "F 0.871 -1.037 -0.023", "Ge 0.077 -0.631 3.006", "F -0.973 0.996 0.626", "F 1.094 2.243 1.925", "O -1.868 0.234 -1.535", "O 0.141 1.131 -2.813", "O -1.219 -2.217 -1.085", "H 1.538 2.361 -0.328", "H 1.181 -1.397 3.773", "H -0.987 -1.662 2.569", "H -0.592 0.342 4.003", "H -1.726 -0.776 -1.465", "H -1.557 0.584 -0.610", "H -1.119 0.569 -2.166", "H 0.599 0.461 -3.343", "H 0.687 1.237 -1.974", "H -0.380 -1.889 -0.669", "H -0.944 -2.735 -1.858"], "saddle 5": ["O -0.647 -0.953 -1.460", "Ge 1.142 -0.847 -1.690", "F 0.969 0.994 -1.633", "F 2.836 -0.614 -1.158", "Ge 0.998 -1.423 1.673", "F 1.379 -0.860 -3.452", "F 1.346 -2.638 -1.482", "O 0.865 1.710 0.860", "O -2.587 0.769 -0.617", "O -1.522 2.316 1.269", "H -0.905 -1.869 -1.266", "H 2.241 -2.402 1.756", "H -0.130 -2.521 1.496", "H 0.813 -1.211 3.239", "H -0.140 1.986 1.074", "H 0.952 0.715 1.135", "H -1.863 0.176 -0.939", "H -2.866 1.275 -1.396", "H -1.989 1.749 0.588", "H -1.827 1.999 2.134", "H 0.932 1.648 -0.133"]}, "notes_on_the_results": {"doubts": ["The structures' own method gives a barrier 35 kJ/mol higher, so ωB97M-V's own saddle may lie elsewhere."]}, "run_times": ["search by a learned potential (OrbMol-v2) plus a model of solvation, 2 runs (12 to 21 atoms): 333 to 1,024 s each on 16 vCPUs (AMD EPYC).", "convergence of saddles, with the descents to their ends, by B3LYP-D4 in C-PCM water, in PySCF, 8 runs (21 atoms): 356 to 1,528 s each on 8 vCPUs (AMD EPYC, Intel Xeon).", "relaxation of the lowest candidates by B3LYP-D4 in C-PCM water, in PySCF, 6 runs (21 atoms): 361 to 610 s each on 8 vCPUs (AMD EPYC, Intel Xeon).", "vibrations by B3LYP-D4 in C-PCM water, in PySCF, 12 runs (21 atoms): 487 to 730 s each on 16 vCPUs (AMD EPYC, Intel Xeon).", "def2-TZVPD single points in PySCF, in four functionals in SMD water, and in ωB97M-V also in C-PCM and a vacuum, 20 runs (2 to 21 atoms): 11 to 843 s each on 4 vCPUs (AMD EPYC, Intel Xeon).", "search by a learned potential (OrbMol-v2) plus a model of solvation, 4 runs (2 to 9 atoms): 11 to 168 s each on 4 vCPUs (AMD EPYC).", "relaxation of the lowest candidates by B3LYP-D4 in C-PCM water, in PySCF, 5 runs (2 to 12 atoms): 12 to 259 s each on 4 vCPUs (AMD EPYC).", "vibrations by B3LYP-D4 in C-PCM water, in PySCF, 5 runs (2 to 12 atoms): 7 to 189 s each on 4 vCPUs (AMD EPYC)."]}